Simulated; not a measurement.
{"reaction": "YCp3(NCMe) → YCp3 + MeCN", "what": "Loss of NCMe from (acetonitrile)tris(cyclopentadienyl)yttrium as a neutral molecule, in the gas", "ligands": {"Cp": "cyclopentadienyl", "NCMe": "acetonitrile"}, "about": "Each species is calculated as one uncharged molecule in vacuum, in its lowest form found, whatever its form in a real solid, liquid or vapour. Molecules are chosen to fill series, and some have never been made.", "series": ["Loss of L from YCp3L as a neutral molecule, in the gas"], "method": {"program": "The DFT code, in Gaussian basis sets, with all electrons and scalar relativity (X2C).", "structures": "Shapes, conformers and spins were searched with the learned potential OrbMol-v2. The lowest few of each spin were then relaxed in PBE0-D3(BJ), which also gave the harmonic vibrations. That used x2c-TZVPPall on C and H, and the energies' basis on other atoms.", "energies": "Single points on those structures, each with a search for lower electronic states, in x2c-TZVPPall (quadruple zeta from K on) with added diffuse functions, and with no counterpoise correction. Open shells are unrestricted, and so is a singlet where that lowers it. Each species has the spin that is lowest in ωB97M-V, which is the main method. ωB97M(2) is a double hybrid.", "CCSD(T)": "On restricted Hartree–Fock orbitals, in x2c-TZVPPall, plus MP2's change on going to x2c-QZVPPall with added diffuse functions. Hf to Hg instead have cc-pwCVTZ-PP and cc-pwCVQZ-PP, with core potentials. The valence is correlated, with any shells just under it, and the rest is frozen. It isn't extrapolated to a complete basis.", "thermal_terms": "An ideal gas at 1 bar, of rigid rotors with PBE0-D3(BJ)'s unscaled harmonic vibrations. The entropy of modes under about 100 cm⁻¹ is damped by Grimme's formula. Only one conformer counts, so entropies and free energies of floppy molecules are rough. All the methods share these terms, and the spin–orbit shift.", "charges_and_bond_orders": "Intrinsic charges and spin populations come from the DFT code's own form of intrinsic atomic orbitals, and bond orders are Wiberg–Mayer indices in similar orbitals.", "spin_orbit_coupling": "Its shift is that of self-consistent two-component PBE0, in a triple-zeta basis with spin–orbit core potentials on heavy atoms. A light degenerate radical has its first-order lowering instead, and a free F, Cl or Br atom has its hydride's shift plus that lowering (an atom's from the DFT code's built-in PBE atom)."}, "check_against_measurements": "This reaction counts as unchecked, as the check had too few cases like it. On 25 measured binding enthalpies of neutral ligands (mostly CO on transition metals, and amines and ethers on group 13), ωB97M-V is off by a mean of 13 kJ/mol (12%), and misses the marks that were set beforehand.", "check_of_the_search": "Of 139 random reactions that were searched again, with 2.5 times the effort and other random starts, 0 of 263 species and 2 of 32 saddles came out over 4 kJ/mol lower. The largest fall in a barrier was 41 kJ/mol (13%). The reaction enthalpies moved by a mean of 0.1 kJ/mol (0.04%). That leaves out 1 whose repeat hadn't ended.", "products_less_reactants": {"enthalpy_at_298_K_kJ_per_mol": {"ωB97M-V": 63.1, "PBE0-D3(BJ)": 60.7, "r²SCAN-D4": 66.1, "ωB97M(2)": 64.5, "CCSD(T)": 63.8}, "agreement": "The 5 values agree on its sign. They span 5 kJ/mol, or 9% of ωB97M-V's.", "its_parts_kJ_per_mol": {"ωB97M-V electronic energy": 68.5, "spin–orbit shift": 0.0, "PBE0-D3(BJ) zero-point energy": -3.5, "heating to 298 K": -1.8}, "PBE0-D3(BJ)_entropy_at_298_K_J_per_mol_K": 139, "ωB97M-V_Gibbs_energy_at_1_bar_kJ_per_mol": {"298 K": 22, "500 K": -9, "700 K": -38}, "D3(BJ)_dispersion's_part_of_PBE0's_value_kJ_per_mol": 16.1}, "the_broken_bond_in_PBE0-D3(BJ)": {"ligand": "NCMe", "distances_Å": {"Y–N": 2.465}, "bond_order": 0.35, "relaxed_force_constant_N_per_m": 63, "ligand's_intrinsic_charge_e": 0.16, "ligand's_Bader_charge_e": 0.01, "electronic_energy_to_part_the_unrelaxed_fragments_kJ_per_mol": 79, "their_relaxation_afterwards_kJ_per_mol": {"the rest": -13, "the ligand": 0}}, "ceilings_on_the_rate": {"method": "A rough ceiling, as no path was searched: the equilibrium constant, times the rate at which the two products would rejoin if every collision of hard spheres 5 Å across did so, and at most kT/h. A barrier to rejoining, a change of spin or the need to line up makes the real rate lower, perhaps by powers of ten. It's the forward rate alone, in the high-pressure limit, so a small molecule at a reactor's pressure can be far slower, and a surface far faster. The rates aren't checked against measurements, and an error of 10 kJ/mol changes one 8-fold at 300 °C. The methods share their entropies, whose error can be tenfold too, and isn't in the spread.", "200 °C": {"log10_of_the_rate_per_s": {"ωB97M-V": 10.3, "PBE0-D3(BJ)": 10.6, "r²SCAN-D4": 10.0, "ωB97M(2)": 10.2, "CCSD(T)": 10.2}, "spread_across_methods_in_powers_of_ten": 0.6, "in_ωB97M-V": {"set_by": "the products' parting", "ΔH_kJ_per_mol": 60, "log10_of_the_prefactor_of_exp(−ΔH/RT)_per_s": 17.0}}, "300 °C": {"log10_of_the_rate_per_s": {"ωB97M-V": 11.5, "PBE0-D3(BJ)": 11.8, "r²SCAN-D4": 11.3, "ωB97M(2)": 11.4, "CCSD(T)": 11.5}, "spread_across_methods_in_powers_of_ten": 0.5, "in_ωB97M-V": {"set_by": "the products' parting", "ΔH_kJ_per_mol": 59, "log10_of_the_prefactor_of_exp(−ΔH/RT)_per_s": 16.9}}, "400 °C": {"log10_of_the_rate_per_s": {"ωB97M-V": 12.4, "PBE0-D3(BJ)": 12.6, "r²SCAN-D4": 12.2, "ωB97M(2)": 12.3, "CCSD(T)": 12.4}, "spread_across_methods_in_powers_of_ten": 0.4, "in_ωB97M-V": {"set_by": "the products' parting", "ΔH_kJ_per_mol": 57, "log10_of_the_prefactor_of_exp(−ΔH/RT)_per_s": 16.8}}}, "species": [{"species": "YCp3(NCMe)", "name": "(acetonitrile)tris(cyclopentadienyl)yttrium", "formula": "C17H18NY", "spin": "singlet", "starts_relaxed": {"by the learned potential": 56, "by DFT, until clearly higher": 1}, "in_PBE0-D3(BJ)": {"bonds_to_the_centre": [{"ligand": "Cp", "count": 3, "binds": "by 5 of its 5 possible donor atoms", "distances_Å": {"Y–C": [2.682, 2.687, 2.692, 2.723, 2.737]}, "sum_of_those_bonds'_orders": 0.95, "ligand's_intrinsic_charge_e": -0.44}, {"ligand": "NCMe", "count": 1, "distances_Å": {"Y–N": 2.465}, "bond_order": 0.35, "relaxed_force_constant_N_per_m": 63, "ligand's_intrinsic_charge_e": 0.16}], "angles_degrees": {"Cp–Y–Cp": [119], "Cp–Y–N": [97]}, "centre's_charge_e": {"intrinsic": 1.17, "Bader": 1.97}, "dipole_moment_D": 7.2, "highest_filled_level_eV": -5.13, "orbital_gap_eV": 4.31, "zero_point_energy_kJ_per_mol": 783.9, "entropy_at_298_K_J_per_mol_K": 588, "strongest_harmonic_infrared_bands_[cm⁻¹,km/mol]": [[266, 73], [779, 144], [788, 346], [796, 197], [1039, 65]], "atoms_Å": "Y 0.000 0.000 0.000; C 0.435 -2.678 -0.240; C -0.481 -2.568 0.815; C -1.690 -2.069 0.292; C -1.528 -1.910 -1.100; C -0.212 -2.271 -1.430; H 1.451 -3.033 -0.160; H -0.285 -2.801 1.850; H -2.598 -1.885 0.849; H -2.285 -1.565 -1.787; H 0.226 -2.254 -2.416; C -0.662 0.729 -2.553; C 0.599 1.293 -2.319; C 0.458 2.293 -1.329; C -0.895 2.339 -0.956; C -1.586 1.355 -1.693; H -0.881 -0.063 -3.251; H 1.514 1.026 -2.825; H 1.249 2.918 -0.941; H -1.333 3.004 -0.228; H -2.646 1.152 -1.640; C 1.411 1.042 2.083; C 0.363 1.951 1.887; C -0.845 1.296 2.197; C -0.532 -0.011 2.627; C 0.859 -0.176 2.542; H 2.461 1.245 1.930; H 0.463 2.965 1.535; H -1.834 1.731 2.161; H -1.243 -0.752 2.955; H 1.412 -1.069 2.795; C 4.915 -0.710 -0.940; C 3.512 -0.502 -0.674; N 2.398 -0.339 -0.462; H 5.243 -0.046 -1.740; H 5.498 -0.502 -0.042; H 5.085 -1.744 -1.244"}}, {"species": "YCp3", "name": "tris(cyclopentadienyl)yttrium", "formula": "C15H15Y", "spin": "singlet", "starts_relaxed": {"by the learned potential": 32, "by DFT, until clearly higher": 1}, "in_PBE0-D3(BJ)": {"bonds_to_the_centre": [{"ligand": "Cp", "count": 3, "binds": "by 5 of its 5 possible donor atoms", "distances_Å": {"Y–C": [2.656, 2.656, 2.673, 2.674, 2.71]}, "sum_of_those_bonds'_orders": 0.99, "ligand's_intrinsic_charge_e": -0.42}], "angles_degrees": {"Cp–Y–Cp": [120]}, "centre's_charge_e": {"intrinsic": 1.26, "Bader": 1.95}, "dipole_moment_D": 0.0, "highest_filled_level_eV": -5.59, "orbital_gap_eV": 4.24, "zero_point_energy_kJ_per_mol": 661.1, "entropy_at_298_K_J_per_mol_K": 484, "strongest_harmonic_infrared_bands_[cm⁻¹,km/mol]": [[229, 22], [281, 79], [793, 476], [804, 174], [1041, 89]], "atoms_Å": "Y 0.000 0.000 0.000; C 0.052 1.535 2.188; C -0.805 2.228 1.315; C -0.048 2.664 0.214; C 1.295 2.279 0.428; C 1.357 1.582 1.646; H -0.228 1.089 3.132; H -1.864 2.375 1.453; H -0.419 3.237 -0.625; H 2.125 2.491 -0.228; H 2.243 1.162 2.096; C -2.144 -0.526 -1.505; C -2.591 0.342 -0.482; C -2.529 -0.355 0.735; C -2.044 -1.657 0.468; C -1.835 -1.766 -0.918; H -2.096 -0.293 -2.560; H -2.926 1.358 -0.619; H -2.809 0.028 1.704; H -1.906 -2.444 1.195; H -1.474 -2.639 -1.436; C 1.263 -2.271 -0.556; C 2.141 -1.571 0.303; C 2.639 -0.459 -0.398; C 2.040 -0.441 -1.670; C 1.200 -1.574 -1.773; H 0.740 -3.185 -0.316; H 2.419 -1.867 1.305; H 3.338 0.268 -0.017; H 2.227 0.284 -2.449; H 0.621 -1.854 -2.639"}}, {"species": "MeCN", "name": "acetonitrile", "formula": "C2H3N", "smiles": "CC#N", "spin": "singlet"}], "run_times": ["search over shapes, conformers and spins, with the learned potential OrbMol-v2, 3 runs (6 to 37 atoms): 12 to 454 s each on 4 vCPUs (AMD EPYC).", "PBE0-D3(BJ) relaxations and vibrations, in the DFT code, 2 runs (31 to 37 atoms): 228 to 736 s each on 16 vCPUs (AMD EPYC, Intel Xeon).", "single points in four functionals, with PBE0's charges and bond orders, in the DFT code, 2 runs (31 to 37 atoms): 197 to 417 s each on 16 vCPUs (AMD EPYC).", "PBE0-D3(BJ) relaxations and vibrations, in the DFT code (6 atoms): 22 s on 4 vCPUs (AMD EPYC).", "single points in four functionals, with PBE0's charges and bond orders, in the DFT code (6 atoms): 14 s on 4 vCPUs (AMD EPYC).", "PBE0 single points without and with spin–orbit coupling, in the DFT code, 2 runs (31 to 37 atoms): 23 to 59 s each on 16 vCPUs (AMD EPYC).", "CCSD(T) in a triple-zeta basis, and MP2 in a quadruple-zeta one, in the DFT code, 2 runs (31 to 37 atoms): 110 to 202 s each on one H200.", "PBE0 single points without and with spin–orbit coupling, in the DFT code (6 atoms): 4 s on 4 vCPUs (AMD EPYC).", "CCSD(T) in a triple-zeta basis, and MP2 in a quadruple-zeta one, in the DFT code (6 atoms): 6 s on 4 vCPUs (AMD EPYC).", "PBE0-D3(BJ) single points of the two unrelaxed fragments, in the DFT code (31 atoms): 30 s on 16 vCPUs (Intel Xeon)."]}